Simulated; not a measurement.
{"formula": "Ba2MgIn3Ge4", "space_group": "P-4m2", "property": "optical response and colour of a metal", "method": {"name": "r²SCAN", "program": "dft", "known_error": "In our tests on 21 metals, its reflectance near 633 nm missed the measured one by 4 percentage points in the median, but by 19 to 28 in copper, TiN and AuAl₂, and in an earlier test by 38 in VN."}, "notes": ["The spectrum is that of independent particles, without local fields or spin–orbit coupling. The free electrons' damping isn't calculated, but taken as 0.1 eV. The transitions between bands are smeared by 0.1 eV, and their lifetimes, which would smooth peaks and dips, are left out.", "A reflectance is a flat surface's at normal incidence, and the colour is that of its mirror reflection in daylight. They and ε are means over polarisations. The film is free-standing and has that mean ε, and the sunlight is AM1.5G. The sphere is far smaller than the wavelength, and a value for a range is a mean over photon energy. The dip is the lowest clear local minimum from 390 to 750 nm, and its place is only rough.", "The lowest plasmon is taken as the first energy at which ε₁ rises through zero with an ε₂ under 2, or under 5 if that zero is sharp. The strongest peak of energy loss can lie far higher. Over 8 eV ε₁ often grazes zero, so the plasmon can be many eV wide, and another zero could have counted. Its energy hasn't been tested against measurement."], "values": {"unscreened_plasma_energy_of_free_electrons_eV": 4.56, "least_unscreened_plasma_energy_over_polarisations_eV": 1.03, "polarisation_of_plasmon_and_onset": "across c", "lowest_plasmon_eV": 11.48, "interband_onset_eV": null, "reflectance_percent": {"450 nm": 56, "550 nm": 52, "633 nm": 49, "650 nm": 49}, "permittivity_at_633_nm": {"ε1": 8.0, "ε2": 20}, "dip_in_reflectance": {"wavelength_nm": 700, "reflectance_percent": 49}, "interband_ε2": {"0.5 eV": 23, "0.75 eV": 21, "1 eV": 18, "1.25 eV": 13, "1.5 eV": 13, "2 eV": 20, "3 eV": 19, "5 eV": 5.4}, "colour_CIELAB": {"L*": 77, "a*": -1, "b*": -4, "C*": 4}, "sunlight_absorbed_by_an_opaque_piece_percent": 43, "daylight_through_a_10_nm_film_percent": 20, "width_of_hyperbolic_range_eV": 0.53, "absorption_of_a_small_sphere_in_water_um2_per_um3": {"400 to 700 nm": 12, "700 to 1350 nm": 6.2}, "mean_interband_ε2_from_800_to_2500_nm": 17}, "structure": {"cell": {"a": 4.996, "c": 10.641}, "sites": [["Ba", "2g", 0, 0.5, 0.2629], ["Mg", "1a", 0, 0, 0], ["In", "1b", 0.5, 0.5, 0], ["In", "2g", 0, 0.5, 0.6204], ["Ge", "1c", 0.5, 0.5, 0.5], ["Ge", "1d", 0, 0, 0.5], ["Ge", "2g", 0, 0.5, 0.8748]], "relaxed_in": "r²SCAN", "starting_structure": "a calculated one from the Alexandria database"}, "ground_state": {"method": "r²SCAN", "program": "dft", "energy_above_hull_meV_per_atom": 54, "magnetic_order": "none"}, "notes_on_the_results": {"notes": ["The free electrons' plasma energy is 4.56 eV (5.5 across c and 1.0 along c). The plasmon is given for light polarised across c, where the crystal conducts best. That polarisation's ε₁ first rises through zero at 1.58 eV, but with an ε₂ of 13 that is too damped to count as a plasmon. The lowest zero that is sharp, or has little loss, is the plasmon at 11.48 eV.", "Up to 8 eV, the mean ε₂ of the transitions between bands has a local peak of 23 at 2.4 eV. For light polarised across c, the ε₂ of the transitions between bands is already over 1 at 0.3 eV, the lowest energy that is looked at, so no onset is given. A clear window, in which it stays under 1 just above the plasmon, is looked for only where the plasmon lies under 5 eV.", "At 633 nm, depending on the polarisation, it reflects 47% across c and 54% along c, a contrast of 6 points by the unrounded values.", "The absorption of a small sphere of it in water has no strong, clear peak between 0.5 and 5 eV, but rises to 91 μm² per μm³ by 5 eV. The sphere's plasmon needs ε₁ near −3.5 and a small ε₂.", "From 0.40 eV to 0.93 eV the crystal is hyperbolic: ε₁ is negative for one polarisation and positive for another, and in both larger in size than ε₂. The loss matters least at 0.55 eV, where ε is −84 + 44i across c and 20 + 11i along c. Its lower end is set by the positive ε₁, and just beyond it ε is 15 + 15i along c. Its upper end is set by the negative ε₁, and just beyond it ε is −24 + 24i across c."]}, "run_times": {"this_property": ["r²SCAN single point with independent-particle optics (10 atoms, 216 k-points, 147 bands, k·p interpolation between the k-points): 2.1 min on 4 vCPUs (AMD EPYC)."]}}